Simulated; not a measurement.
{"formula": "Sc6AgIn5", "space_group": "P2/m", "property": "orbital make-up of the electronic states", "method": {"name": "r²SCAN, with Löwdin's projections of the states", "program": "our DFT code", "known_error": "In our tests on 61 crystals, our DFT code and VASP agreed within 0.05 eV on a centre and 1 point on a share nine times in ten, but another choice of orbitals often changes a share by 10 to 60% of itself, and typically moves a centre by 0.1 eV, or by 0.3 for an early metal's d and 0.7 for a metal's p."}, "notes": ["Our DFT code projects the states on free atoms' orbitals, made orthogonal by Löwdin's method, and our own script averages over energy, so counts and shares are approximate.", "A shell's centre is the mean energy of the middle 80% of its filled states, over all its element's atoms, and its marks are the means around their 10% and 90% points. Its count includes its share of the bonds, so a formally empty shell has one too.", "Energies are from the Fermi level, and states are counted down to −12 eV, or −17 for Sc 3d, In 5s and In 5p. A shell may have gaps between its marks, so its centre is a mean and needn't be a level. Weight in a distant band can pull a mark far out, and the centre too.", "Densities of states are of both spins, and are converged to about 5%, except beside narrow peaks and in dips. Those at the Fermi level are averaged over about 0.1 eV, so beside a steep edge they take in its tail.", "The rest of the states lies in shells that aren't named, such as most elements' outer s, or in no orbital, as between the atoms. Most metals' empty p shells aren't projected on, so their neighbours' counts and shares take in part of that weight.", "The d shell of Sc is wide enough to take in part of the neighbours' states, so its weight in the filled states and at the Fermi level can be too high.", "These states are calculated without spin–orbit coupling, which would split In 5p."], "caution": "The crystal's structure or ground state is in some doubt; see the notes after the results.", "structure": {"cell": {"a": 5.097, "b": 6.814, "c": 7.85, "beta": 104.58}, "sites": [["Sc", "2i", 0, 0.2469, 0], ["Sc", "4o", 0.3562, 0.2459, 0.6716], ["Ag", "1d", 0.5, 0, 0], ["In", "1e", 0.5, 0.5, 0], ["In", "2m", 0.1434, 0, 0.33], ["In", "2n", 0.1468, 0.5, 0.3381]], "relaxed_in": "r²SCAN", "starting_structure": "a guess, made by putting other elements into a known structure and scaling its cell"}, "values": {"filled_shells": {"Sc 3d": {"electrons_per_atom": 1.9, "centre_eV": -1.6, "lower_mark_eV": -5.0, "upper_mark_eV": -0.2}, "Ag 4d": {"electrons_per_atom": 9.8, "centre_eV": -5.11, "lower_mark_eV": -5.4, "upper_mark_eV": -4.6}, "In 5s": {"electrons_per_atom": 1.2, "centre_eV": -6.04, "lower_mark_eV": -7.9, "upper_mark_eV": -3.0}, "In 5p": {"electrons_per_atom": 2.5, "centre_eV": -2.53, "lower_mark_eV": -5.9, "upper_mark_eV": -0.8}}, "states_at_the_fermi_level_per_eV_per_atom": 0.63, "mean_states_per_eV_per_atom_in_ranges_from_the_fermi_level": {"−1.5 to 0 eV": 0.57, "−0.3 to 0 eV": 0.57, "0 to 0.3 eV": 0.52, "0 to 1.5 eV": 1.05}, "shares_at_the_fermi_level_percent": {"Sc 3d": 79, "In 5p": 12, "In 5s": 1, "Ag 4d": 1, "the rest": 7}, "states_at_the_fermi_level_per_eV_per_atom_of_its_element": {"Sc 3d": 0.99, "Ag 4d": 0.084, "In 5s": 0.02, "In 5p": 0.18}}, "ground_state": {"method": "r²SCAN", "program": "our DFT code", "energy_above_hull_meV_per_atom": 25, "magnetic_order": "antiferromagnetic", "kind_of_order_is_decided_in_this_method": false}, "notes_on_the_results": {"notes": ["Within 1.5 eV of the Fermi level the density of states, per eV and atom and averaged over about 0.1 eV, is highest (1.33) at the upper end of that range. Within 1.5 eV of the Fermi level it is lowest (0.47) at +0.20 eV.", "The remaining notes are on the crystal's structure and ground state.", "The crystal's relaxation began in space group Cmmm with 12 atoms in the primitive cell, and didn't keep that symmetry.", "Another structure of this formula, one from Alexandria in space group Cmmm, lies 8 meV per atom below the crystal.", "The magnetic order is undecided, since the lowest states are too close to rank with confidence. DFT often gives a metal weak moments that the real one lacks, so this one's may not be real."]}, "run_times": {"this_property": ["Our DFT code, r²SCAN single point with density of states (24 atoms, 100 k-points, 630-point k-mesh for the density of states, spin-polarised): 4.7 min on 16 vCPUs (AMD EPYC)."]}}